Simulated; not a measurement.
{"fragment": "Al(EtCp)(CH3)2", "formula": "AlC9H15", "abbreviations": {"EtCp": "ethylcyclopentadienyl, C7H9"}, "face": "IrAl(110)", "about": "Part of a network of reactions for the thermal atomic layer deposition of IrAl on itself. The slab was cut from the crystal at rev-vdW-DF2's lattice (a = 3.006 Å), and is 6.5 Å thick, with its lowest 50% of atoms held and Al and Ir outermost. In rev-vdW-DF2 it had the lowest surface energy, by only 1 to 3%, of 8 endings of 5 low-index faces that aren't polar, each in its smallest cell, at chemical potentials midway between those of the film's equilibria with its two neighbouring solids. In rev-vdW-DF2's tests of this slab with Cl, CO and an adatom, a finer k-mesh than the energies' moved an energy of adsorption by up to 0.04 eV (2.2%), a wider cell (where the site was the same) by 0.02 eV (1.0%), and more held layers by 0.08 eV (4.1%), where the percentages are of those energies' mean size.", "method": "Plane-wave PAW DFT. rev-vdW-DF2 made the structures and vibrations, from starts that learned potentials proposed, and r²SCAN+rVV10, optB88-vdW and RPBE are single points on those structures. optB88-vdW is close kin to rev-vdW-DF2, so their agreement shows little, and RPBE has no dispersion, so it binds large fragments too weakly. A star marks what is adsorbed. Each fragment is alone in its cell on a clean face, where a film that grows is crowded and rough. Energies are electronic, with no zero-point energy unless they say so. The slab is Al56Ir56, with its lowest 56 atoms held, in a cell of 1.79 nm² by 25 Å, with a dipole correction. Its k-mesh is 2×2 shifted for structures and 2×2 shifted for energies, which are extrapolated from a Gaussian smearing of 0.2 eV. Each energy had a search for lower electronic states. rev-vdW-DF2's also tested for a magnet, and the other methods have spin only where it found one. Free molecules and solids were relaxed in rev-vdW-DF2 too, in cells and meshes of their own, and each method has one cutoff for them and the slab. Atoms count as bonded within 1.22 times the sum of their covalent radii plus 0.1 Å, and hollows of different stacking aren't told apart. Wavenumbers are with the slab held still, so by the reduced mass the stretch of a bond to one of its atoms is too low, by up to about half where that atom is much the lighter.", "search": "The learned potential PET-MAD relaxed 112 starts, which were made by docking it at random sites. It then tried 96 changes to the lowest. Another learned potential relaxed 144 more starts. DFT relaxed 2 of the proposed structures.", "known_errors": ["Against 9 binding energies of H, O and small molecules on Ru, Rh and Ir, derived from measurements, the mean absolute error was 0.33 eV (29% of the mean size) in rev-vdW-DF2, 0.49 (43%) in r²SCAN+rVV10, 0.33 (29%) in optB88-vdW and 0.29 (25%) in RPBE. In rev-vdW-DF2, all of them were too strong. RPBE's error is mostly that of NH₃ and two alkanes, which it binds too weakly or not at all. In rev-vdW-DF2, 7 differences between them of over 0.2 eV (0.61 on average) were 25% off, and 100% had the right sign. So rev-vdW-DF2 missed our pass mark (0.2 eV and 25%, with differences under 50% off and 85% right in sign). Trends between faces are barely tested. No measured case had a halogen, a precursor or a large ligand, or was on Mo or a compound.", "In all 26 whole reactions that were checked against tabulated enthalpies (of metal halides, carbonyls and RuO₄), all four methods put the way from the gaseous precursor to the film too far uphill, by a mean 1.6 to 1.9 eV a molecule (47% to 57% of the mean size). Their spread doesn't show this error, and how it's shared among the steps is unknown.", "A random 75 early fragments were searched again, about three times as hard and from another seed. In rev-vdW-DF2 that found a state over 0.1 eV lower (3% of a mean formation energy) in 6 of them, by at most 0.8 eV. The larger ones among them had had about 50 to 65 starts on PET-MAD, where later ones have 112."], "first_starts_that_became_something_else_on_PET-MAD": {"Al(CH3)2* + (EtCp)*": 19, "Al(EtCp)(CH3)* + CH3*": 15, "Al(CH3)* + (EtCp)* + CH3*": 2}, "adsorption_energy_eV": {"reaction": "Al(EtCp)(CH3)2(g) → Al(EtCp)(CH3)2*", "rev-vdW-DF2": -3.16, "r²SCAN+rVV10": -3.75, "optB88-vdW": -2.86, "RPBE": -1.0, "range": "2.75 eV, 102% of their mean size (0.89 eV without RPBE)", "signs": "agree"}, "formation_energy_eV": {"reaction": "Al(solid) + 9 CH4(g) → Al(EtCp)(CH3)2* + 10.5 H2(g)", "rev-vdW-DF2": 5.04, "r²SCAN+rVV10": 5.46, "optB88-vdW": 5.14, "RPBE": 8.34, "range": "3.30 eV, 55% of their mean size (0.42 eV without RPBE)", "signs": "agree"}, "desorption": {"about": "Whole, by detailed balance with an ideal gas, assuming that every collision sticks with no barrier, on 15 sites a nm². It may react sooner. The adsorbate's atoms vibrate harmonically on a rigid slab, with imaginary modes and those under 50 cm⁻¹ raised to that, which understates the entropy of what is loosely bound.", "°C": [200, 300, 400], "rev-vdW-DF2_zero_point_change_on_adsorbing_eV": 0.03, "free_energy_of_adsorption_at_10_Pa_eV": {"rev-vdW-DF2": [-1.45, -1.1, -0.74], "r²SCAN+rVV10": [-2.04, -1.68, -1.33], "optB88-vdW": [-1.15, -0.79, -0.44]}, "log10_rate_constant_per_s": {"rev-vdW-DF2": [-11.7, -5.9, -1.8], "r²SCAN+rVV10": [-17.9, -11.0, -6.2], "optB88-vdW": [-8.4, -3.2, 0.4], "range": [9.5, 7.8, 6.6]}, "unbound_at_this_structure_or_too_weakly_bound_for_a_rate_in": ["RPBE"]}, "in_rev-vdW-DF2": {"bonded": "Al to 1 Al and 2 Ir; C to 1 Ir (×5); C to 1 Al", "bonds_to_the_slab_Å": {"Al1–Ir(s)": [2.48, 2.65], "Al1–Al(s)": [2.59], "C2–Ir(s)": [2.22], "C17–Ir(s)": [2.27], "C18–Ir(s)": [2.21], "C20–Al(s)": [2.29], "C22–Ir(s)": [2.21], "C24–Ir(s)": [2.21]}, "own_bonds_Å": {"Al1–C2": 2.38, "Al1–C6": 1.97, "C10–C14": 1.53, "C14–C17": 1.52, "C17–C18": 1.45, "Al1–C20": 2.18, "C18–C20": 1.52, "C20–C22": 1.52, "C17–C24": 1.51, "C22–C24": 1.45}, "bader_charge_e": 0.05, "bader_charges_e": {"Al1": 2.17, "C2": -0.35, "C6": -0.7, "C10": 0.02, "C14": 0.04, "C17": -0.12, "C18": -0.14, "C20": -0.71, "C22": -0.13, "C24": -0.16}, "work_function_eV": {"clean": 5.18, "with_it": 4.48}, "d_band_centre_of_the_bonded_atoms_when_clean_eV": -1.7, "largest_move_of_a_slab_atom_Å": 0.22, "wavenumbers_cm-1": "75 87 104 108 131 141 150 152 170 193 234 241 245 260 265 292 306 349 400 406 445 547 582 624 628 651 664 707 754 762 765 825 861 887 925 951 964 975 1000 1027 1039 1057 1094 1153 1176 1178 1219 1235 1249 1289 1323 1350 1367 1391 1396 1405 1420 1432 1441 1450 2841 2868 2874 2898 2909 2921 2925 2981 2993 2997 3001 3017 3046 3053 3058", "structure_Å": "Al1 0.00 0.00 1.87; C2 2.15 0.98 2.14; H3 1.40 1.47 2.78; H4 2.99 1.69 2.15; H5 2.51 0.07 2.66; C6 0.02 -0.99 3.57; H7 -0.99 -1.37 3.78; H8 0.69 -1.86 3.50; H9 0.34 -0.38 4.43; C10 -5.17 2.80 3.31; H11 -6.00 3.28 3.84; H12 -5.59 2.24 2.45; H13 -4.72 2.06 3.99; C14 -4.15 3.85 2.87; H15 -3.67 4.28 3.78; H16 -4.66 4.70 2.39; C17 -3.01 3.34 2.00; C18 -2.58 1.96 1.97; H19 -3.20 1.19 2.44; C20 -1.08 1.87 2.17; H21 -0.90 1.63 3.25; C22 -0.61 3.30 1.95; H23 0.32 3.63 2.43; C24 -1.76 4.18 1.93; H25 -1.75 5.16 2.43; Al(s) -0.81 1.52 -0.07; Ir(s) 1.73 0.67 -0.02; Ir(s) -0.83 -1.10 -0.20; Ir(s) -3.26 2.45 -0.07; Ir(s) -0.85 4.12 -0.09"}, "notes_on_the_results": {"doubts": ["It has a ring that lies on the slab, and holds its Al by only one carbon, so it's well on the way to splitting."]}, "run_times": ["a search for a fragment's poses with the learned potential PET-MAD (137 atoms): 1,852 s on 16 vCPUs (Intel Xeon).", "relaxations with a learned potential, and not DFT (137 atoms): 34 s on one shared H100.", "rev-vdW-DF2 relaxation of a slab, 3 runs (112 to 137 atoms): 81 to 1,473 s each on 16 vCPUs (AMD EPYC, Intel Xeon).", "rev-vdW-DF2 single point on a slab, with a search for lower electronic states, 3 runs (112 to 137 atoms): 57 to 543 s each on 16 vCPUs (AMD EPYC, Intel Xeon).", "r²SCAN+rVV10 single point on a slab, with a search for lower electronic states, 2 runs (112 to 137 atoms): 245 to 319 s each on 16 vCPUs (AMD EPYC).", "optB88-vdW single point on a slab, with a search for lower electronic states, 2 runs (112 to 137 atoms): 51 to 75 s each on 16 vCPUs (AMD EPYC).", "RPBE single point on a slab, with a search for lower electronic states, 2 runs (112 to 137 atoms): 40 to 50 s each on 16 vCPUs (AMD EPYC).", "rev-vdW-DF2 force constants of an adsorbate by finite differences in the DFT code, 5 runs (137 atoms): 745 to 3,106 s each on 16 vCPUs (AMD EPYC, Intel Xeon)."]}